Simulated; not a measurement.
{"material": "amorphous Ga₀.₈Al₀.₂O₁.₅ on monolayer MoTe₂", "family": "amorphous insulators on monolayer channels", "design": {"channel": "MoTe2", "host": "Ga", "guest": "Al", "share": 0.2, "nitrogen": 0}, "what": "one periodic stack of amorphous Ga₀.₈Al₀.₂O₁.₅ and monolayer MoTe₂, with two interfaces", "formula": "Al14Ga56Mo12H8O109Te24", "method": "A stack is periodic, with one perfect trigonal prismatic sheet of 12 formula units between the two faces of a film of the insulator. The film was melted and quenched alone by the learned potential PET-MAD, with every mass set to 25 u, and four hydrogens on each face, which extra anions balance (two H₂O in an oxide). Restraints kept it within 21 Å, the anions apart, and each hydrogen on an anion near its face. That potential, with D3's dispersion, laid the sheet on the film and set the stack's height. Then r²SCAN+rVV10 relaxed its atoms for up to about eight steps at Γ, and r²SCAN at one other k-point lined up the sheet and the film's middle by the potentials at their atoms. The insulator's edges are medians over 6 cells of the glass alone, which PET-MAD quenched and r²SCAN relaxed. They are from PBE0 with 1/ε∞ of exact exchange, in one snapshot of PET-MAD's zero-point and 300 K vibrations. The sheet is cut from the 2H crystal, as r²SCAN+rVV10 relaxes that. Its edges are the free sheet's in HSE06, each moved as spin–orbit coupling moves r²SCAN's. The code is our DFT code, but for the crystal, the spin–orbit shifts and the glass's ε∞, which are VASP's.", "check_against_measurements": {"summary": "This method failed its check, against 20 barriers for holes by photoemission on MoS₂ and WS₂ of one or more layers. A change of insulator was 1.31 eV off (root mean square), where 0.5 was allowed and predicting no change gives 1.28. The values were 1.0 eV off, and the worst, one each of TiO₂ and ZnO, 2.5 eV. Three changes of channel on silica were 0.95 eV off, against 0.57. Six conduction edges by internal photoemission were from 0.4 eV too low to 1.4 eV too high. These figures are from before hydrogen was tethered to the anions in the melt. The channel's gap, which the barrier for electrons subtracts, is unchecked, as are the density, the permittivity and the bonds.", "properties": {}}, "caveats": ["The barriers rest on the dipoles of the film's faces, which the potential and the assumed amount of hydrogen set, and the standard errors leave that out. The potential feels no long-range field, and nothing keeps a film unpolarised. So a stack's barriers are for the film's middle, between faces whose own can differ by 2 eV. An insulator that is grown on a sheet may meet it quite differently, and its screening of the sheet's gap isn't included.", "A stack has a gap if r²SCAN gives it over 0.3 eV at its one k-point. The others are averaged in, and the mean is unsound if they are the majority.", "By our own rule, a cell is partly crystallised if its cations' strongest Bragg peak is over half a perfect crystal's. Glassy ones have 0.15 to 0.4 of it, and some lie between.", "The hybrid's gaps of these glasses can miss those of real films by about 2 eV either way. Silica's is 9.9 eV against a measured 8.9 (Afanas'ev and Stesmans, 2000).", "The quick quench leaves defects in some films, such as molecules of water, or silicon with under four anions."], "this_stack": {"electron_barrier_ev": 0.129, "hole_barrier_ev": 3.512, "r2scan_gap_at_one_k_point_ev": 1.404}, "mean_of_all_stacks": {"electron_barrier_ev": -0.2, "hole_barrier_ev": 3.839, "percent_with_a_gap": 93.75}, "partly_crystallised": false, "strongest_bragg_peak_of_the_cations": 0.232, "closest_pair_across_without_hydrogen": {"atoms": "Te–O", "angstrom": 3.08}, "hydrogens_on_no_anion": 0, "quench_ps": 14.7, "structure_from_learned_potential": {"lattice_angstrom": [[12.271, 0.0, 0.0], [-6.135, 10.627, 0.0], [0.0, 0.0, 26.211]], "sites_fractional": [["Mo", 0.1771, 0.6779, 0.0745], ["Te", 0.8436, 0.3447, 0.0062], ["Te", 0.843, 0.3442, 0.1434], ["Mo", 0.3444, 0.0121, 0.0743], ["Te", 0.0104, 0.6754, 0.0049], ["Te", 0.0122, 0.6798, 0.1432], ["Mo", 0.1746, 0.1759, 0.0749], ["Te", 0.8447, 0.8454, 0.0041], ["Te", 0.8512, 0.8499, 0.1384], ["Mo", 0.3404, 0.5087, 0.074], ["Te", 0.0111, 0.1798, 0.0047], ["Te", 0.0083, 0.1775, 0.1432], ["Mo", 0.5102, 0.8466, 0.0731], ["Te", 0.1753, 0.5105, 0.0059], ["Te", 0.1764, 0.5109, 0.1436], ["Mo", 0.511, 0.3456, 0.0745], ["Te", 0.1792, 0.0129, 0.005], ["Te", 0.1772, 0.0098, 0.1432], ["Mo", 0.6784, 0.6788, 0.0727], ["Te", 0.3407, 0.3405, 0.0071], ["Te", 0.3422, 0.3441, 0.1432], ["Mo", 0.844, 0.0138, 0.0723], ["Te", 0.5086, 0.6767, 0.0058], ["Te", 0.5076, 0.6779, 0.1401], ["Mo", 0.6772, 0.178, 0.0742], ["Te", 0.3427, 0.8447, 0.0054], ["Te", 0.3444, 0.8452, 0.143], ["Mo", 0.8448, 0.5122, 0.0747], ["Te", 0.5113, 0.1793, 0.0057], ["Te", 0.5109, 0.1786, 0.1432], ["Mo", 0.0143, 0.8449, 0.0721], ["Te", 0.6785, 0.5106, 0.0055], ["Te", 0.678, 0.5139, 0.1425], ["Mo", 0.0099, 0.3447, 0.0747], ["Te", 0.6765, 0.0124, 0.004], ["Te", 0.6773, 0.0107, 0.142], ["O", 0.453, 0.1559, 0.2851], ["Al", 0.3008, 0.0934, 0.3126], ["O", 0.5849, 0.3981, 0.5391], ["Ga", 0.2201, 0.6305, 0.7475], ["O", 0.4688, 0.7191, 0.6045], ["Ga", 0.0117, 0.9468, 0.4325], ["O", 0.1394, 0.0631, 0.4804], ["Ga", 0.7776, 0.7932, 0.2867], ["Ga", 0.1998, 0.7783, 0.6547], ["Ga", 0.4973, 0.4745, 0.5194], ["O", 0.7337, 0.8335, 0.6792], ["Ga", 0.5032, 0.1698, 0.7744], ["O", 0.0862, 0.8699, 0.3987], ["O", 0.2007, 0.5918, 0.5207], ["O", 0.1147, 0.7294, 0.4888], ["Ga", 0.7109, 0.3731, 0.3903], ["Ga", 0.432, 0.33, 0.3991], ["O", 0.4883, 0.6387, 0.7149], ["O", 0.6151, 0.0016, 0.6333], ["Ga", 0.0376, 0.1398, 0.708], ["Ga", 0.7334, 0.9946, 0.6853], ["O", 0.8354, 0.0142, 0.5217], ["Ga", 0.5142, 0.0863, 0.3351], ["Ga", 0.4695, 0.3787, 0.8507], ["Al", 0.9782, 0.6137, 0.7449], ["O", 0.1125, 0.2655, 0.6612], ["O", 0.3657, 0.3536, 0.7349], ["O", 0.2418, 0.5549, 0.6826], ["O", 0.5821, 0.8798, 0.5193], ["O", 0.9175, 0.8549, 0.5856], ["O", 0.591, 0.0744, 0.4839], ["O", 0.5093, 0.0363, 0.8021], ["Ga", 0.2477, 0.9056, 0.4094], ["O", 0.3457, 0.019, 0.3602], ["O", 0.8426, 0.1933, 0.4596], ["O", 0.788, 0.6232, 0.627], ["O", 0.2009, 0.9285, 0.6712], ["Al", 0.9139, 0.1006, 0.5733], ["Ga", 0.1304, 0.4237, 0.4132], ["O", 0.1376, 0.7315, 0.589], ["Ga", 0.2077, 0.2714, 0.5985], ["O", 0.0569, 0.5227, 0.422], ["O", 0.5243, 0.9393, 0.3545], ["O", 0.6101, 0.9576, 0.7352], ["Al", 0.8029, 0.328, 0.7246], ["Ga", 0.8151, 0.2611, 0.3069], ["O", 0.7479, 0.023, 0.8456], ["Al", 0.4437, 0.9192, 0.7382], ["Ga", 0.8735, 0.745, 0.7988], ["O", 0.4618, 0.0723, 0.7125], ["O", 0.6459, 0.314, 0.7489], ["O", 0.698, 0.3417, 0.4601], ["O", 0.9267, 0.5027, 0.8865], ["Ga", 0.1647, 0.2165, 0.376], ["Al", 0.2216, 0.8526, 0.5348], ["Ga", 0.4517, 0.9159, 0.4947], ["O", 0.7202, 0.8792, 0.3255], ["O", 0.7357, 0.9684, 0.4258], ["O", 0.6682, 0.5577, 0.7224], ["O", 0.6574, 0.1229, 0.2898], ["O", 0.2894, 0.327, 0.8379], ["Ga", 0.7098, 0.8231, 0.3943], ["O", 0.0943, 0.3163, 0.3593], ["O", 0.858, 0.039, 0.6338], ["O", 0.068, 0.1191, 0.5733], ["Ga", 0.8898, 0.7178, 0.3582], ["O", 0.5115, 0.4738, 0.4481], ["O", 0.7966, 0.6846, 0.8659], ["O", 0.416, 0.4662, 0.6284], ["O", 0.9364, 0.8308, 0.2957], ["Ga", 0.4238, 0.7785, 0.383], ["Ga", 0.5369, 0.7219, 0.5396], ["O", 0.0108, 0.3329, 0.8315], ["Ga", 0.2859, 0.2087, 0.4827], ["Ga", 0.7944, 0.6911, 0.5654], ["O", 0.8475, 0.578, 0.7932], ["Ga", 0.6583, 0.705, 0.7231], ["O", 0.0018, 0.6777, 0.327], ["O", 0.2975, 0.2167, 0.3449], ["O", 0.8402, 0.6063, 0.5195], ["O", 0.9372, 0.3093, 0.2604], ["Al", 0.0304, 0.4858, 0.847], ["Ga", 0.054, 0.9733, 0.5408], ["O", 0.335, 0.7844, 0.7688], ["O", 0.5946, 0.7595, 0.8754], ["O", 0.7348, 0.7628, 0.787], ["Ga", 0.4073, 0.5113, 0.7619], ["O", 0.1092, 0.6683, 0.7038], ["O", 0.3682, 0.687, 0.319], ["Ga", 0.8482, 0.319, 0.6098], ["O", 0.5419, 0.7229, 0.4024], ["O", 0.6469, 0.4164, 0.847], ["O", 0.7213, 0.6479, 0.3277], ["Ga", 0.6699, 0.0581, 0.7967], ["O", 0.3227, 0.3207, 0.536], ["O", 0.4306, 0.4815, 0.3527], ["O", 0.2711, 0.5198, 0.7826], ["Al", 0.7155, 0.0199, 0.4883], ["Ga", 0.3922, 0.5907, 0.652], ["O", 0.2886, 0.5564, 0.418], ["O", 0.724, 0.3261, 0.5749], ["O", 0.0065, 0.7897, 0.7551], ["Ga", 0.9447, 0.241, 0.7711], ["O", 0.6878, 0.7718, 0.2293], ["Ga", 0.2087, 0.6594, 0.4532], ["Al", 0.9833, 0.5479, 0.3657], ["O", 0.5033, 0.4721, 0.9092], ["Ga", 0.465, 0.8666, 0.6112], ["O", 0.8844, 0.5964, 0.4098], ["Al", 0.2648, 0.2232, 0.7814], ["O", 0.2008, 0.7823, 0.2614], ["Ga", 0.6829, 0.0047, 0.3267], ["Ga", 0.5647, 0.2969, 0.5915], ["Ga", 0.0856, 0.3908, 0.2924], ["Ga", 0.4223, 0.3531, 0.6701], ["O", 0.3737, 0.8818, 0.5588], ["O", 0.585, 0.3939, 0.3646], ["Ga", 0.438, 0.5562, 0.4193], ["Ga", 0.2407, 0.4653, 0.5241], ["O", 0.6371, 0.6512, 0.5409], ["Al", 0.6478, 0.6734, 0.8442], ["Ga", 0.9561, 0.6981, 0.4679], ["O", 0.9708, 0.3567, 0.7166], ["O", 0.4121, 0.5683, 0.5106], ["Ga", 0.0894, 0.8309, 0.2842], ["Ga", 0.0955, 0.4099, 0.6612], ["Ga", 0.763, 0.4346, 0.5182], ["O", 0.095, 0.5303, 0.3241], ["Ga", 0.9479, 0.3162, 0.5029], ["O", 0.8508, 0.8144, 0.4029], ["O", 0.932, 0.4533, 0.5202], ["O", 0.1785, 0.517, 0.8758], ["O", 0.7841, 0.2254, 0.7778], ["Ga", 0.8841, 0.1182, 0.4084], ["O", 0.3135, 0.9447, 0.4755], ["O", 0.7421, 0.2399, 0.6665], ["O", 0.578, 0.3906, 0.2627], ["Al", 0.7288, 0.5089, 0.6709], ["O", 0.1119, 0.2308, 0.7696], ["O", 0.016, 0.9823, 0.6915], ["Al", 0.1165, 0.9408, 0.7244], ["O", 0.9061, 0.2391, 0.5679], ["O", 0.0638, 0.57, 0.7892], ["O", 0.1872, 0.4105, 0.5884], ["O", 0.0125, 0.0834, 0.3985], ["O", 0.2326, 0.4321, 0.2638], ["O", 0.247, 0.7606, 0.3816], ["O", 0.1057, 0.3524, 0.4795], ["O", 0.2002, 0.9728, 0.5657], ["O", 0.8412, 0.3982, 0.349], ["Ga", 0.8079, 0.5351, 0.8675], ["Ga", 0.0675, 0.5699, 0.5615], ["Ga", 0.5777, 0.4982, 0.3127], ["Ga", 0.6725, 0.4612, 0.7771], ["Ga", 0.3664, 0.5405, 0.3002], ["O", 0.3857, 0.7771, 0.4534], ["Al", 0.562, 0.1856, 0.4524], ["Ga", 0.219, 0.6952, 0.3119], ["O", 0.4293, 0.212, 0.4517], ["O", 0.3707, 0.8428, 0.6691], ["O", 0.002, 0.4635, 0.6206], ["O", 0.2746, 0.3043, 0.429], ["O", 0.1743, 0.9992, 0.277], ["O", 0.58, 0.3686, 0.6552], ["Ga", 0.1804, 0.3857, 0.8266], ["Ga", 0.2912, 0.0562, 0.6234], ["O", 0.8759, 0.0908, 0.7315], ["O", 0.2996, 0.2074, 0.6365], ["O", 0.4184, 0.2377, 0.8081], ["O", 0.4675, 0.1285, 0.6086], ["O", 0.5345, 0.5345, 0.8087], ["Ga", 0.8862, 0.9041, 0.6455], ["O", 0.5035, 0.5646, 0.2614], ["O", 0.8467, 0.49, 0.7052], ["O", 0.2067, 0.0701, 0.7604], ["Ga", 0.5722, 0.1158, 0.6588], ["O", 0.6059, 0.1917, 0.3878], ["O", 0.9605, 0.8445, 0.4917], ["O", 0.8333, 0.1437, 0.3473], ["H", 0.7022, 0.7184, 0.2065], ["H", 0.5081, 0.2474, 0.2754], ["H", 0.5417, 0.404, 0.2324], ["H", 0.561, 0.6512, 0.2495], ["H", 0.696, 0.9367, 0.857], ["H", 0.5673, 0.7421, 0.9103], ["H", 0.2517, 0.599, 0.871], ["H", 0.4291, 0.4766, 0.9176]]}, "structure_after_r2scan": {"lattice_angstrom": [[12.271, 0.0, 0.0], [-6.135, 10.627, 0.0], [0.0, 0.0, 26.211]], "sites_fractional": [["Mo", 0.2023, 0.6818, 0.0676], ["Te", 0.8677, 0.3466, 0.9985], ["Te", 0.8662, 0.3488, 0.1361], ["Mo", 0.3661, 0.0159, 0.0666], ["Te", 0.0368, 0.6812, 0.9978], ["Te", 0.0345, 0.682, 0.1353], ["Mo", 0.1984, 0.1779, 0.0667], ["Te", 0.8695, 0.8507, 0.997], ["Te", 0.8712, 0.8493, 0.1314], ["Mo", 0.3616, 0.5101, 0.0666], ["Te", 0.0335, 0.1831, 0.9982], ["Te", 0.0328, 0.1806, 0.1359], ["Mo", 0.5344, 0.8532, 0.0667], ["Te", 0.1985, 0.5143, 0.9989], ["Te", 0.2002, 0.5149, 0.1371], ["Mo", 0.5357, 0.3497, 0.0656], ["Te", 0.2017, 0.0155, 0.9967], ["Te", 0.2005, 0.0139, 0.1361], ["Mo", 0.7017, 0.6802, 0.0644], ["Te", 0.3641, 0.3441, 0.9984], ["Te", 0.3665, 0.3458, 0.1351], ["Mo", 0.8656, 0.0166, 0.066], ["Te", 0.5301, 0.6823, 0.0001], ["Te", 0.5304, 0.6794, 0.132], ["Mo", 0.7007, 0.1809, 0.067], ["Te", 0.3665, 0.8492, 0.9982], ["Te", 0.3682, 0.8507, 0.1363], ["Mo", 0.868, 0.515, 0.0662], ["Te", 0.5346, 0.1814, 0.9978], ["Te", 0.534, 0.1831, 0.1351], ["Mo", 0.0384, 0.8494, 0.0654], ["Te", 0.7046, 0.5143, 0.9962], ["Te", 0.7015, 0.5165, 0.1342], ["Mo", 0.034, 0.3491, 0.0679], ["Te", 0.7002, 0.0166, 0.997], ["Te", 0.7008, 0.0158, 0.1363], ["O", 0.4456, 0.1502, 0.287], ["Al", 0.2955, 0.0907, 0.3155], ["O", 0.5799, 0.3982, 0.5393], ["Ga", 0.2122, 0.6269, 0.7491], ["O", 0.4671, 0.7188, 0.6076], ["Ga", 0.0042, 0.9437, 0.436], ["O", 0.1335, 0.0617, 0.483], ["Ga", 0.7707, 0.7917, 0.2864], ["Ga", 0.193, 0.7757, 0.6569], ["Ga", 0.4947, 0.4765, 0.5201], ["O", 0.73, 0.8338, 0.6822], ["Ga", 0.4977, 0.17, 0.7761], ["O", 0.0757, 0.8541, 0.4091], ["O", 0.1964, 0.5881, 0.5225], ["O", 0.1094, 0.7246, 0.4925], ["Ga", 0.708, 0.3758, 0.392], ["Ga", 0.4281, 0.3269, 0.4014], ["O", 0.4818, 0.6362, 0.7161], ["O", 0.6101, 0.0002, 0.6357], ["Ga", 0.0372, 0.1422, 0.7132], ["Ga", 0.7278, 0.9926, 0.6878], ["O", 0.8318, 0.0129, 0.5249], ["Ga", 0.5093, 0.0838, 0.3371], ["Ga", 0.4665, 0.3821, 0.8524], ["Al", 0.9701, 0.6125, 0.7473], ["O", 0.1085, 0.2663, 0.6654], ["O", 0.3641, 0.3472, 0.7366], ["O", 0.2339, 0.5559, 0.6828], ["O", 0.5795, 0.8794, 0.5218], ["O", 0.9149, 0.8554, 0.5897], ["O", 0.5877, 0.0727, 0.4847], ["O", 0.4983, 0.0319, 0.8028], ["Ga", 0.2431, 0.9014, 0.4124], ["O", 0.3392, 0.0158, 0.3635], ["O", 0.8389, 0.1903, 0.4616], ["O", 0.7887, 0.6113, 0.6213], ["O", 0.1936, 0.9258, 0.6733], ["Al", 0.9098, 0.1007, 0.5763], ["Ga", 0.126, 0.4211, 0.4153], ["O", 0.135, 0.7304, 0.591], ["Ga", 0.2035, 0.2721, 0.6022], ["O", 0.0533, 0.5211, 0.4236], ["O", 0.5214, 0.9388, 0.3574], ["O", 0.6034, 0.9554, 0.7369], ["Al", 0.7908, 0.3297, 0.7249], ["Ga", 0.8111, 0.2584, 0.3086], ["O", 0.7477, 0.0318, 0.8458], ["Al", 0.4364, 0.9175, 0.7397], ["Ga", 0.8639, 0.7398, 0.8023], ["O", 0.4575, 0.0726, 0.7137], ["O", 0.6349, 0.3178, 0.7496], ["O", 0.6939, 0.3402, 0.4614], ["O", 0.9173, 0.4965, 0.8863], ["Ga", 0.161, 0.2147, 0.3777], ["Al", 0.2179, 0.851, 0.5372], ["Ga", 0.4489, 0.9148, 0.4969], ["O", 0.7178, 0.8781, 0.3281], ["O", 0.7346, 0.9653, 0.4285], ["O", 0.6704, 0.565, 0.72], ["O", 0.6529, 0.121, 0.2921], ["O", 0.2915, 0.3307, 0.8402], ["Ga", 0.7063, 0.8204, 0.3959], ["O", 0.0894, 0.3132, 0.3615], ["O", 0.8541, 0.0401, 0.6369], ["O", 0.0639, 0.1191, 0.5768], ["Ga", 0.8777, 0.709, 0.3581], ["O", 0.5055, 0.4739, 0.449], ["O", 0.7896, 0.6803, 0.8685], ["O", 0.4011, 0.4584, 0.6314], ["O", 0.9267, 0.8204, 0.2963], ["Ga", 0.42, 0.778, 0.3849], ["Ga", 0.5343, 0.7215, 0.5422], ["O", 0.0011, 0.3275, 0.8299], ["Ga", 0.2804, 0.2077, 0.4851], ["Ga", 0.7973, 0.6951, 0.5634], ["O", 0.8369, 0.5732, 0.7948], ["Ga", 0.6522, 0.7058, 0.7267], ["O", 0.0006, 0.678, 0.3306], ["O", 0.2957, 0.2158, 0.3479], ["O", 0.8367, 0.6071, 0.5163], ["O", 0.9336, 0.3063, 0.2627], ["Al", 0.0218, 0.4798, 0.8478], ["Ga", 0.0494, 0.9734, 0.544], ["O", 0.3292, 0.7806, 0.7697], ["O", 0.5939, 0.7729, 0.8683], ["O", 0.7255, 0.7561, 0.7904], ["Ga", 0.4004, 0.5047, 0.7615], ["O", 0.1021, 0.6681, 0.7063], ["O", 0.3638, 0.6867, 0.321], ["Ga", 0.842, 0.321, 0.6104], ["O", 0.5379, 0.7219, 0.4036], ["O", 0.6373, 0.4119, 0.8488], ["O", 0.7125, 0.6464, 0.3285], ["Ga", 0.6583, 0.0545, 0.7984], ["O", 0.316, 0.3207, 0.5379], ["O", 0.4253, 0.4811, 0.3519], ["O", 0.2632, 0.5119, 0.7816], ["Al", 0.7134, 0.0189, 0.4902], ["Ga", 0.3855, 0.5889, 0.654], ["O", 0.2844, 0.5532, 0.4211], ["O", 0.7167, 0.3216, 0.5738], ["O", 0.998, 0.7869, 0.758], ["Ga", 0.9253, 0.2384, 0.7716], ["O", 0.6861, 0.7858, 0.2299], ["Ga", 0.2057, 0.6566, 0.4555], ["Al", 0.978, 0.544, 0.3672], ["O", 0.5306, 0.5253, 0.8972], ["Ga", 0.4603, 0.8646, 0.6137], ["O", 0.8746, 0.5885, 0.41], ["Al", 0.2654, 0.2191, 0.7848], ["O", 0.1977, 0.7844, 0.2646], ["Ga", 0.6785, 0.0021, 0.3278], ["Ga", 0.5599, 0.2962, 0.5914], ["Ga", 0.0822, 0.3889, 0.2938], ["Ga", 0.4187, 0.3492, 0.6715], ["O", 0.3705, 0.8803, 0.561], ["O", 0.5806, 0.3952, 0.3665], ["Ga", 0.434, 0.5544, 0.4174], ["Ga", 0.2362, 0.4612, 0.5263], ["O", 0.6369, 0.654, 0.5418], ["Al", 0.6337, 0.662, 0.8507], ["Ga", 0.9574, 0.7029, 0.4657], ["O", 0.9592, 0.3535, 0.717], ["O", 0.4079, 0.5671, 0.5159], ["Ga", 0.0827, 0.8279, 0.2865], ["Ga", 0.0882, 0.409, 0.6619], ["Ga", 0.7591, 0.4363, 0.5185], ["O", 0.0907, 0.5282, 0.3258], ["Ga", 0.943, 0.314, 0.505], ["O", 0.8467, 0.8096, 0.4047], ["O", 0.9266, 0.4511, 0.5218], ["O", 0.1689, 0.5057, 0.8746], ["O", 0.7666, 0.2224, 0.7769], ["Ga", 0.8807, 0.1162, 0.4099], ["O", 0.3092, 0.9419, 0.4782], ["O", 0.7334, 0.2426, 0.6667], ["O", 0.5765, 0.3863, 0.2651], ["Al", 0.7268, 0.511, 0.6699], ["O", 0.117, 0.2281, 0.774], ["O", 0.0133, 0.9845, 0.6954], ["Al", 0.1108, 0.9374, 0.7276], ["O", 0.8999, 0.2377, 0.5702], ["O", 0.0562, 0.5662, 0.7904], ["O", 0.1769, 0.4065, 0.5904], ["O", 0.0091, 0.0795, 0.4003], ["O", 0.2291, 0.4311, 0.2655], ["O", 0.2431, 0.7578, 0.3842], ["O", 0.1005, 0.3497, 0.4816], ["O", 0.1955, 0.971, 0.5678], ["O", 0.8365, 0.395, 0.3504], ["Ga", 0.7965, 0.5288, 0.8713], ["Ga", 0.0624, 0.5707, 0.5617], ["Ga", 0.571, 0.495, 0.3126], ["Ga", 0.6603, 0.4656, 0.7778], ["Ga", 0.3655, 0.544, 0.2989], ["O", 0.3828, 0.776, 0.4556], ["Al", 0.5585, 0.1849, 0.4539], ["Ga", 0.2138, 0.6937, 0.314], ["O", 0.4246, 0.2106, 0.4544], ["O", 0.3649, 0.8434, 0.671], ["O", 0.9958, 0.4641, 0.6214], ["O", 0.2698, 0.3023, 0.4309], ["O", 0.1622, 0.9964, 0.2839], ["O", 0.5765, 0.3704, 0.6546], ["Ga", 0.1712, 0.3757, 0.8251], ["Ga", 0.2855, 0.0533, 0.6258], ["O", 0.8727, 0.0909, 0.7346], ["O", 0.2938, 0.2042, 0.6386], ["O", 0.4131, 0.2331, 0.8126], ["O", 0.4617, 0.1278, 0.6097], ["O", 0.5355, 0.5269, 0.8036], ["Ga", 0.8838, 0.9069, 0.6491], ["O", 0.5036, 0.5672, 0.2614], ["O", 0.8414, 0.4911, 0.706], ["O", 0.2063, 0.0658, 0.7633], ["Ga", 0.5662, 0.1149, 0.6597], ["O", 0.5996, 0.1923, 0.389], ["O", 0.9515, 0.8427, 0.4959], ["O", 0.8285, 0.1408, 0.3493], ["H", 0.7291, 0.7793, 0.2001], ["H", 0.5005, 0.2407, 0.2761], ["H", 0.5597, 0.4061, 0.2314], ["H", 0.5607, 0.6482, 0.2446], ["H", 0.7039, 0.9437, 0.8563], ["H", 0.5487, 0.7641, 0.8994], ["H", 0.2426, 0.5881, 0.874], ["H", 0.4749, 0.5353, 0.9203]]}, "definitions": "The barrier for holes is the channel's valence edge less the insulator's, and that for electrons is the insulator's conduction edge less the channel's. By our own rule, the glass's valence edge passes over one filled level for every 20 anions, which in oxides usually puts it 0.2 to 0.7 eV under the highest, and with nitrogen can put it further. Its conduction edge passes over up to as many empty levels that are spread over fewer than ten atoms.", "run_times": ["r²SCAN and HSE06 on the channel in our DFT code, 2 runs (3 to 12 atoms): 17 to 235 s each on 16 vCPUs (AMD EPYC, Intel Xeon).", "melt, quench and vibrations of the glass with PET-MAD, 6 runs (125 atoms): 2,249 to 2,821 s each on 4 vCPUs (AMD EPYC).", "r²SCAN relaxation of the glass in our DFT code, 6 runs (125 atoms): 115 to 425 s each on 16 vCPUs (AMD EPYC, Intel Xeon).", "levels of the glass in our DFT code, once with HSE06 and twice with dielectric-dependent PBE0, 6 runs (125 atoms): 427 to 849 s each on 16 vCPUs (AMD EPYC, Intel Xeon).", "melt and quench of the film with PET-MAD, 16 runs (187 atoms): 1,332 to 4,235 s each on 4 vCPUs (AMD EPYC, Intel Xeon).", "relaxation of the sheet on the film with PET-MAD and D3, 16 runs (223 atoms): 534 to 2,017 s each on 4 vCPUs (AMD EPYC).", "r²SCAN+rVV10 relaxation of the stack in our DFT code, 16 runs (223 atoms): 117 to 391 s each on 16 vCPUs (AMD EPYC, Intel Xeon)."]}